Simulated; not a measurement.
{"formula": "Ru2HfSn", "space_group": "P4/mmm", "property": "plasma frequency and Fermi velocity", "method": {"name": "r²SCAN", "program": "The DFT code and BoltzTraP2 26.3.1", "known_error": "In our tests on 28 metals, its plasma frequencies missed the measured ones by 13% in the median and were mostly too high, most of all in the magnets Fe and FeSn, at 1.7 and 2.6 times the measured."}, "notes": ["BoltzTraP2 interpolated the bands from 1848 irreducible k-points. The sums over the Fermi surface are at 300 K, without spin–orbit coupling. The plasma frequency is Drude's, unscreened. All electrons are taken to have one mean free path λ, which isn't calculated. Correlations that make electrons heavier are left out."], "caution": "Some of these results are doubtful; see the notes after them.", "structure": {"cell": {"a": 4.474, "c": 3.284}, "sites": [["Ru", "2e", 0, 0.5, 0.5], ["Hf", "1a", 0, 0, 0], ["Sn", "1c", 0.5, 0.5, 0]], "relaxed_in": "r²SCAN", "starting_structure": "a calculated one from the Open Quantum Materials Database"}, "values": {"plasma_frequency_eV": 0.82, "rms_fermi_velocity_1e5_m_per_s": 2.83, "resistivity_times_mean_free_path_1e-16_ohm_m2": 276, "lowest_plasma_frequency_eV": 0.77, "highest_plasma_frequency_eV": 0.92, "resistivity_times_mean_free_path_along_best_axis_1e-16_ohm_m2": 161, "resistivity_times_mean_free_path_along_worst_axis_1e-16_ohm_m2": 429}, "ground_state": {"method": "r²SCAN", "program": "dft", "energy_above_hull_meV_per_atom": 67, "magnetic_order": "none"}, "notes_on_the_results": {"notes": ["The plasma frequency is 0.77 eV in the ab plane and 0.92 along c, with a root mean square of 0.82. On their own k-mesh, these sums have 0.053 states per eV and atom at the Fermi level.", "The resistivity times λ is 429 × 10⁻¹⁶ Ω m² in the ab plane and 161 along c, with a harmonic mean of 276.", "In this method it has few carriers, whose number rests on a slight overlap of the bands, so these figures are only rough.", "The remaining notes are on the crystal's structure and ground state.", "The crystal lies 67 meV per atom above another structure of this formula, one from the Materials Project in space group Fm-3m."]}, "run_times": {"this_property": ["r²SCAN single point with band energies, 6 runs (4 atoms, 686 k-points): from 10 s (bands at 320 k-points) to 17 s (bands at 720 k-points) on 4 vCPUs (AMD EPYC), summing to 78 s.", "r²SCAN single point with band energies (4 atoms, 686 k-points, bands at 1,848 k-points): 25 s on 16 vCPUs (Intel Xeon).", "BoltzTraP2, band interpolation and Boltzmann transport, 4 runs (4 atoms): from 5 s (5 bands, 294 irreducible k-points) to 24 s (5 bands, 1,848 irreducible k-points) on 4 vCPUs (Intel Xeon), summing to 44 s.", "Together these used 15 vCPU-minutes."]}}